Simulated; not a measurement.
{"formula": "Ti4TaCo5", "space_group": "P4/mmm", "property": "Bader charges", "method": {"name": "r²SCAN, with Bader's analysis of the density", "program": "our DFT code", "known_error": "In our tests on over 100 crystals, our DFT code's and VASP's mean charges of an element differed by 0.01 e in the median, and by about 0.3 e at most, in perchlorates, where our DFT code's match a calculation with all the electrons."}, "notes": ["Sites are numbered by element in the order of the structure's list, and are given only where an element's atoms differ by 0.05 e or more.", "A Bader charge is not an oxidation state: in a salt it's usually smaller, and in an alloy it also counts how the atoms share the space.", "Our own script averages the atoms' charges, and gives any maximum of the density on a bond between two like atoms of a non-metal or metalloid to those atoms.", "Electrons between the atoms, as in an electride, count as an atom's unless the density has a maximum there.", "The values leave out spin–orbit coupling.", "The remaining notes are on the crystal's structure and ground state.", "r²SCAN puts the magnetic metals Cr, Fe and Co too low in energy beside many of their compounds, so one that has been made can seem unstable, most of all where that element is among its competing phases.", "r²SCAN can give a metal moments that are too large, or that the real one lacks, and can choose the wrong order."], "values": {"mean_charges_e": {"Ti": 1.33, "Ta": 0.81, "Co": -1.22}, "charges_of_unlike_sites_e": {"Co1": -1.32, "Co2": -1.07, "Co3": -1.33}, "mean_basin_volumes_Å3": {"Ti": 9.9, "Ta": 14.8, "Co": 16.3}}, "structure": {"cell": {"a": 3.005, "c": 15.039}, "sites": [["Ti", "2g", 0, 0, 0.2033], ["Ti", "2g", 0, 0, 0.401], ["Ta", "1a", 0, 0, 0], ["Co", "1d", 0.5, 0.5, 0.5], ["Co", "2h", 0.5, 0.5, 0.1052], ["Co", "2h", 0.5, 0.5, 0.3022]], "relaxed_in": "r²SCAN", "starting_structure": "a calculated one from the Alexandria database"}, "ground_state": {"method": "r²SCAN", "program": "our DFT code", "energy_above_hull_meV_per_atom": 4, "magnetic_order": "ferromagnetic"}, "run_times": {"this_property": ["Our DFT code, r²SCAN single point with Bader charges (10 atoms, 676 k-points, spin-polarised): 27 s on 16 vCPUs (AMD EPYC)."]}}